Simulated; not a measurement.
{"formula": "Rb3NaPu2O9", "space_group": "P-3m1", "property": "effective masses", "method": {"name": "r²SCAN without spin–orbit coupling or phonons, as the bare bands' conductivity masses, averaged over each edge's carriers at 300 K", "program": "The DFT code and BoltzTraP2 26.3.1"}, "notes": ["A carrier's mass is the harmonic mean over directions.", "The distance to the next band is the least at one k-point, among the states within 0.1 eV of the edge.", "The moments are held in their order, which a real crystal may have lost at 300 K. Another order, even of nearly the same energy, can halve or double a heavy mass.", "Values are capped at 50 mₑ. A heavier mass is only rough, and the interpolation's noise can make it far too light.", "In reality an actinide's 5f bands are much changed by spin–orbit coupling and by correlation, which are left out, so the figures for any edge that is made of them are only a rough guide.", "The remaining notes are on the crystal's structure and ground state.", "A partly filled 5f shell has several states in r²SCAN, and a calculation can end in one that is up to 0.1 eV per atom above the lowest, with another gap and another ranking of the magnetic orders.", "r²SCAN puts the filled 5f levels of plutonium too high and the empty ones too low, so the real gap may be much wider than r²SCAN's, as it was by 1.5 to 2 eV in our tests of three dioxides.", "With spin–orbit coupling a gap in r²SCAN is usually too narrow, so it needn't be nearer the real one than the gap without.", "r²SCAN can choose the wrong magnetic order, or give one to a crystal that really has none."], "caution": "Some of these results are doubtful; see the notes after them.", "values": {"electron_mass_mₑ": 4.2, "electron_masses_by_direction_mₑ": {"in the ab plane": 2.8, "along c": "over 50"}, "electron_density_of_states_mass_mₑ": 7.8, "effective_density_of_conduction_states_at_300_K_per_cm3": 5.5e+20, "conduction_bottom_at": "A", "distance_to_the_next_conduction_band_of_its_spin_eV": 0.0, "hole_mass_mₑ": 3.8, "hole_masses_by_direction_mₑ": {"in the ab plane": 5.4, "along c": 2.4}, "hole_density_of_states_mass_mₑ": 8.7, "effective_density_of_valence_states_at_300_K_per_cm3": 6.4e+20, "valence_top_at": "A", "distance_to_the_next_valence_band_of_its_spin_eV": 0.0}, "structure": {"cell": {"a": 6.078, "c": 7.519}, "sites": [["Rb", "1a", 0, 0, 0], ["Rb", "2d", "1/3", "2/3", 0.3487], ["Na", "1b", 0, 0, 0.5], ["Pu", "2d", "1/3", "2/3", 0.8411], ["O", "3e", 0.5, 0, 0], ["O", "6i", 0.1846, 0.8154, 0.6949]], "relaxed_in": "r²SCAN", "starting_structure": "a calculated one from the Alexandria database"}, "ground_state": {"method": "r²SCAN", "program": "dft", "energy_above_hull_meV_per_atom": 48, "magnetic_order": "antiferromagnetic"}, "notes_on_the_results": {"notes": ["Electrons, whose edge lies at A: 2.84 mₑ in the ab plane and 64 along c, with a harmonic mean of 4.16. Their density-of-states mass, with all bands and valleys, is 7.79 mₑ. Two bands of one spin meet at the edge, to within 5 meV.", "Two bands of one spin meet at the valence top, to within 5 meV.", "The gap of these bands, 1.67 eV, is well under HSE06's, 2.80, so their edges may be other states than the real ones, or have other shapes.", "The remaining notes are on the crystal's structure and ground state.", "The ground state's moments on plutonium are the spins alone, without the orbital moments that spin–orbit coupling brings. The real moments on plutonium, and their order, may be quite different, or they may vanish."], "on_the_method": {"known_error": "We have no test on magnets or on bands as narrow as its electrons' and holes', whose masses depend strongly on the functional, and whose real carriers often hop as small polarons."}}, "run_times": {"this_property": ["r²SCAN single point with band energies, 5 runs (15 atoms, 144 k-points, spin-polarised): from 33 s (bands at 38 k-points) to 2.0 min (bands at 320 k-points) on 16 vCPUs, summing to 5.7 min.", "BoltzTraP2, band interpolation and Boltzmann transport (15 atoms, 20 bands, 442 irreducible k-points): 8 s on 4 vCPUs (AMD EPYC).", "Together these used 91 vCPU-minutes."]}}